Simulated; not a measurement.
{"formula": "Ba2AgGa", "space_group": "P2_1/m", "property": "plasma frequency and Fermi velocity", "method": {"name": "r²SCAN", "program": "The DFT code and BoltzTraP2 26.3.1", "known_error": "In our tests on 28 metals, its plasma frequencies missed the measured ones by 13% in the median and were mostly too high, most of all in the magnets Fe and FeSn, at 1.7 and 2.6 times the measured."}, "notes": ["BoltzTraP2 interpolated the bands from 4266 irreducible k-points. The sums over the Fermi surface are at 300 K, without spin–orbit coupling. The plasma frequency is Drude's, unscreened. All electrons are taken to have one mean free path λ, which isn't calculated. Correlations that make electrons heavier are left out."], "values": {"plasma_frequency_eV": 1.22, "rms_fermi_velocity_1e5_m_per_s": 2.58, "resistivity_times_mean_free_path_1e-16_ohm_m2": 95.8, "lowest_plasma_frequency_eV": 0.76, "highest_plasma_frequency_eV": 1.68, "resistivity_times_mean_free_path_along_best_axis_1e-16_ohm_m2": 55.9, "resistivity_times_mean_free_path_along_worst_axis_1e-16_ohm_m2": 190}, "structure": {"cell": {"a": 6.268, "b": 4.898, "c": 9.516, "beta": 102.62}, "sites": [["Ba", "2e", 0.2127, 0.25, 0.4219], ["Ba", "2e", 0.7239, 0.25, 0.9341], ["Ag", "2e", 0.6728, 0.25, 0.2757], ["Ga", "2e", 0.18, 0.25, 0.771]], "relaxed_in": "r²SCAN", "starting_structure": "a calculated one from the Alexandria database"}, "ground_state": {"method": "r²SCAN", "program": "dft", "energy_above_hull_meV_per_atom": 37, "magnetic_order": "none"}, "notes_on_the_results": {"notes": ["The plasma frequency is 1.68 eV along b, 1.04 at 15° from [101] and 0.76 at 9° from [10−1], with a root mean square of 1.22. On their own k-mesh, these sums have 0.30 states per eV and atom at the Fermi level.", "The resistivity times λ is 55.9 × 10⁻¹⁶ Ω m² along b, 123 at 15° from [101] and 190 at 9° from [10−1], with a harmonic mean of 95.8."]}, "run_times": {"this_property": ["r²SCAN single point with band energies, 11 runs (8 atoms, 168 k-points): from 15 s (bands at 78 k-points) to 46 s (bands at 1,422 k-points) on 16 vCPUs (AMD EPYC), summing to 5.3 min.", "BoltzTraP2, band interpolation and Boltzmann transport, 4 runs (8 atoms): from 3 s (7 bands, 78 irreducible k-points) to 11 s (8 bands, 1,521 irreducible k-points) on 4 vCPUs (AMD EPYC), summing to 21 s.", "BoltzTraP2, band interpolation and Boltzmann transport (8 atoms, 8 bands, 4,266 irreducible k-points): 46 s on 32 vCPUs (Intel Xeon).", "Together these used 1.9 vCPU-hours."]}}